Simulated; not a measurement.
{"formula": "MnS", "space_group": "Fm-3m", "property": "formation and cohesive energy", "units": {"formation energy": "eV per atom", "cohesive energy": "eV per atom"}, "notes": ["The measured volume is a single paper's, mostly at room temperature, and other papers' can differ from it by 1 or 2%.", "These energies are for 0 K, without zero-point motion, and without spin–orbit coupling unless their method names it.", "The starting structure is a measured one from the Crystallography Open Database, with 2 atoms in the primitive cell.", "The ground states with a U are in PBE+U (U = 3.9 eV on Mn).", "Each ground state has the lowest of a few collinear magnetic orders, which needn't be the real crystal's.", "A method without structure_from relaxed the crystal itself. Its time sums all of its runs on this crystal, with any search of magnetic orders. A method with structure_from starts from that ground state, whose runs its time leaves out, and so does one with relaxed_again_from, which then relaxes the crystal by its own method. Runs on elements and free atoms, which many crystals share, are mostly left out too. Machines differ, so like runs' times can differ severalfold. K-points are counted before symmetry."], "notes_on_several_methods": [{"methods": ["LDA", "PBEsol", "optB86b-vdW", "rev-vdW-DF2", "vdW-DF-cx"], "note": "The ground state's runs didn't search the filling of the open d or f shell, so a state of lower energy, perhaps with a gap, may have been missed."}], "caution": "Some of these results are doubtful; see the notes after them.", "calculated": {"the local density approximation": [{"method": "LDA", "program": "our DFT code", "notes": ["Its PAW files were made for PBE, and in tests two programs' LDA formation energies typically differed by 0.01 eV per atom, and by 0.02 in oxides."], "values": {"formation energy": -0.303}, "magnetic_order": "ferromagnetic", "vCPU_hours": 0.42, "longest_run": "Our DFT code, LDA relaxation (2 atoms, 20×20×20 k-mesh, spin-polarised, 4 steps): 28 s on 4 vCPUs (Intel Xeon)"}], "GGAs": [{"method": "BLYP", "program": "our DFT code", "values": {"formation energy": -0.571}, "magnetic_order": "antiferromagnetic", "vCPU_hours": 0.11, "longest_run": "Our DFT code, BLYP single point (8 atoms, 432 k-points, spin-polarised, light settings): 13 s on 4 vCPUs (Intel Xeon)"}, {"method": "PBE", "program": "VASP 6.6.1", "values": {"formation energy": -0.525}, "magnetic_order": "antiferromagnetic"}, {"method": "PBE", "program": "our DFT code", "values": {"formation energy": -0.53}, "magnetic_order": "antiferromagnetic", "vCPU_hours": 0.08, "longest_run": "Our DFT code, PBE relaxation (2 atoms, 19×19×19 k-mesh, spin-polarised, 7 steps): 16 s on 4 vCPUs (AMD EPYC)"}, {"method": "PBEsol", "program": "our DFT code", "values": {"formation energy": -0.51}, "magnetic_order": "antiferromagnetic", "vCPU_hours": 0.7, "longest_run": "Our DFT code, PBEsol relaxation (8 atoms, 324 k-points, spin-polarised, 16 steps): 1.9 min on 4 vCPUs (AMD EPYC)"}, {"method": "PBEsol", "program": "VASP 6.6.1", "values": {"formation energy": -0.504}, "magnetic_order": "antiferromagnetic"}, {"method": "revPBE", "program": "our DFT code", "values": {"formation energy": -0.562}, "magnetic_order": "antiferromagnetic", "vCPU_hours": 0.099, "longest_run": "Our DFT code, revPBE relaxation (2 atoms, 14×14×14 k-mesh, spin-polarised, 6 steps): 17 s on 4 vCPUs (Intel Xeon)"}, {"method": "RPBE", "program": "our DFT code", "values": {"formation energy": -0.584}, "magnetic_order": "antiferromagnetic", "vCPU_hours": 0.1, "longest_run": "Our DFT code, RPBE relaxation (2 atoms, 18×18×18 k-mesh, spin-polarised, 4 steps): 13 s on 4 vCPUs (AMD EPYC)"}], "GGAs with dispersion forces": [{"method": "BEEF-vdW", "program": "VASP 6.6.1", "values": {"formation energy": -0.718}, "magnetic_order": "antiferromagnetic"}, {"method": "optB86b-vdW", "program": "VASP 6.6.1", "values": {"formation energy": -0.599}, "magnetic_order": "antiferromagnetic"}, {"method": "optB88-vdW", "program": "VASP 6.6.1", "values": {"formation energy": -0.641}, "magnetic_order": "antiferromagnetic"}, {"method": "PBE+D3", "program": "our DFT code", "caution": "Some of these results are doubtful; see the notes after them.", "values": {"formation energy": -0.717}, "magnetic_order": "antiferromagnetic", "vCPU_hours": 0.48, "longest_run": "Our DFT code, PBE+D3 relaxation (8 atoms, 288 k-points, spin-polarised, 25 steps): 5.1 min on 4 vCPUs (AMD EPYC)"}, {"method": "rev-vdW-DF2", "program": "VASP 6.6.1", "values": {"formation energy": -0.59}, "magnetic_order": "antiferromagnetic"}, {"method": "revPBE+D3", "program": "our DFT code", "caution": "Some of these results are doubtful; see the notes after them.", "values": {"formation energy": -0.915}, "magnetic_order": "antiferromagnetic", "vCPU_hours": 0.4, "longest_run": "Our DFT code, revPBE+D3 relaxation (8 atoms, 288 k-points, spin-polarised, 24 steps): 3.2 min on 4 vCPUs (AMD EPYC)"}, {"method": "rVV10", "program": "VASP 6.6.1", "values": {"formation energy": -0.527}, "magnetic_order": "antiferromagnetic"}, {"method": "vdW-DF-cx", "program": "VASP 6.6.1", "values": {"formation energy": -0.592}, "magnetic_order": "antiferromagnetic", "notes_on_the_results": {"notes": ["Its formation energy is from antiferromagnetic fcc Mn (space group Fm-3m, not its usual form) and orthorhombic S₈ (space group Fddd)."]}}, {"method": "vdW-DF2", "program": "VASP 6.6.1", "values": {"formation energy": -0.675}, "magnetic_order": "antiferromagnetic"}, {"method": "vdW-DF3-opt2", "program": "VASP 6.6.1", "values": {"formation energy": -0.574}, "magnetic_order": "antiferromagnetic", "notes_on_the_results": {"notes": ["Its formation energy is from antiferromagnetic fcc Mn (space group Fm-3m, not its usual form) and orthorhombic S₈ (space group Fddd)."]}}], "meta-GGAs": [{"method": "LAK", "program": "VASP 6.6.1", "values": {"formation energy": -1.137}, "magnetic_order": "antiferromagnetic"}, {"method": "MS2", "program": "VASP 6.6.1", "values": {"formation energy": -0.788}, "magnetic_order": "antiferromagnetic", "notes_on_the_results": {"notes": ["Its formation energy is from antiferromagnetic distorted δ-Mn (space group I4/mmm, not its usual form) and orthorhombic S₈ (space group Fddd)."]}}, {"method": "OFR2", "program": "VASP 6.6.1", "notes": ["In our tests this functional took one or more elements, which it isn't run on, to energies that seem too low by over 0.1 eV per atom. A compound could do the same."], "values": {"formation energy": -0.712}, "magnetic_order": "antiferromagnetic"}, {"method": "revTPSS", "program": "VASP 6.6.1", "notes": ["In our tests this functional took one or more elements, which it isn't run on, to energies that seem too low by over 0.1 eV per atom. A compound could do the same."], "values": {"formation energy": -0.607}, "magnetic_order": "antiferromagnetic"}, {"method": "r²SCAN", "program": "our DFT code", "values": {"formation energy": -1.076, "cohesive energy": 4.17}, "magnetic_order": "antiferromagnetic", "vCPU_hours": 0.2, "longest_run": "Our DFT code, r²SCAN relaxation (4 atoms, 108 k-points, spin-polarised, 5 steps): 37 s on 4 vCPUs (Intel Xeon)", "notes_on_the_results": {"notes": ["Its formation energy is from antiferromagnetic δ-Mn (space group Im-3m, lower in r²SCAN than its usual form) and orthorhombic S₈ (space group Fddd)."]}}, {"method": "r²SCAN", "program": "VASP 6.6.1", "values": {"formation energy": -1.083, "cohesive energy": 4.16}, "magnetic_order": "antiferromagnetic", "notes_on_the_results": {"notes": ["Its formation energy is from antiferromagnetic δ-Mn (space group Im-3m, lower in r²SCAN than its usual form) and orthorhombic S₈ (space group Fddd)."]}}, {"method": "r²SCAN", "program": "ABINIT 10.8.3", "values": {"formation energy": -1.082}, "magnetic_order": "antiferromagnetic", "notes_on_the_results": {"notes": ["Its formation energy is from antiferromagnetic δ-Mn (space group Im-3m, lower in r²SCAN than its usual form) and orthorhombic S₈ (space group Fddd)."]}}, {"method": "r²SCAN+D3", "program": "our DFT code", "caution": "Some of these results are doubtful; see the notes after them.", "values": {"formation energy": -1.156}, "magnetic_order": "antiferromagnetic", "vCPU_hours": 0.18, "longest_run": "Our DFT code, r²SCAN+D3 relaxation (2 atoms, 14×14×14 k-mesh, spin-polarised, 7 steps): 21 s on 4 vCPUs (AMD EPYC)"}, {"method": "r²SCAN+D4", "program": "our DFT code", "values": {"formation energy": -1.127}, "magnetic_order": "antiferromagnetic", "vCPU_hours": 0.2, "longest_run": "Our DFT code, r²SCAN+D4 relaxation (2 atoms, 14×14×14 k-mesh, spin-polarised, 8 steps): 40 s on 4 vCPUs (Intel Xeon)"}, {"method": "r²SCAN+rVV10", "program": "our DFT code", "values": {"formation energy": -1.09, "cohesive energy": 4.36}, "magnetic_order": "antiferromagnetic", "vCPU_hours": 0.22, "longest_run": "Our DFT code, r²SCAN+rVV10 relaxation (2 atoms, 14×14×14 k-mesh, spin-polarised, 8 steps): 28 s on 4 vCPUs (AMD EPYC)", "notes_on_the_results": {"notes": ["Its formation energy is from antiferromagnetic δ-Mn (space group Im-3m, lower in r²SCAN+rVV10 than its usual form) and orthorhombic S₈ (space group Fddd)."]}}, {"method": "SCAN", "program": "VASP 6.6.1", "values": {"formation energy": -0.994}, "magnetic_order": "antiferromagnetic"}], "functionals with a Hubbard U": [{"method": "PBE+U", "program": "our DFT code", "is_fitted_to_such_measurements": true, "notes": ["The reference energies of O₂, F₂, Cl₂ and each metal with a U, and most values of U, were fitted to measured formation enthalpies, which may have included this crystal's."], "values": {"formation energy": -0.958}, "magnetic_order": "antiferromagnetic", "vCPU_hours": 0.089, "longest_run": "Our DFT code, PBE+U relaxation (2 atoms, 14×14×14 k-mesh, spin-polarised, 6 steps): 11 s on 4 vCPUs (AMD EPYC)"}], "hybrid functionals": [{"method": "B3LYP", "program": "our DFT code", "values": {"formation energy": -1.16}, "magnetic_order": "antiferromagnetic", "vCPU_hours": 0.7, "longest_run": "Our DFT code, r²SCAN relaxation (4 atoms, 108 k-points, spin-polarised, 5 steps): 37 s on 4 vCPUs (Intel Xeon)"}, {"method": "HSE06", "program": "our DFT code", "values": {"formation energy": -1.171}, "magnetic_order": "antiferromagnetic", "vCPU_hours": 0.72, "longest_run": "Our DFT code, r²SCAN relaxation (4 atoms, 108 k-points, spin-polarised, 5 steps): 37 s on 4 vCPUs (Intel Xeon)"}, {"method": "HSEsol", "program": "our DFT code", "values": {"formation energy": -1.196}, "magnetic_order": "antiferromagnetic", "vCPU_hours": 0.65, "longest_run": "Our DFT code, r²SCAN relaxation (4 atoms, 108 k-points, spin-polarised, 5 steps): 37 s on 4 vCPUs (Intel Xeon)"}, {"method": "PBE0", "program": "our DFT code", "values": {"formation energy": -1.185}, "magnetic_order": "antiferromagnetic", "vCPU_hours": 0.7, "longest_run": "Our DFT code, r²SCAN relaxation (4 atoms, 108 k-points, spin-polarised, 5 steps): 37 s on 4 vCPUs (Intel Xeon)"}, {"method": "r²SCAN0", "program": "our DFT code", "values": {"formation energy": -1.357}, "magnetic_order": "antiferromagnetic", "vCPU_hours": 0.66, "longest_run": "Our DFT code, r²SCAN0 relaxation (4 atoms, 64 k-points, spin-polarised, 4 steps): 39 s on 16 vCPUs (AMD EPYC)"}, {"method": "r²SCANh", "program": "our DFT code", "values": {"formation energy": -1.216}, "magnetic_order": "antiferromagnetic", "vCPU_hours": 0.72, "longest_run": "Our DFT code, r²SCANh relaxation (4 atoms, 64 k-points, spin-polarised, 4 steps): 38 s on 16 vCPUs (Intel Xeon)"}]}, "without_a_value": [{"methods": ["AM05 in VASP"], "why": "It ran, and gave no value of this that we count. Its report says: Elemental S couldn't be calculated in AM05, so there is no formation energy."}, {"methods": ["r²SCAN-L in VASP"], "why": "Our set-up doesn't run it."}], "notes_on_the_results": {"notes_on_several_methods": [{"methods": ["BLYP", "PBE", "PBEsol", "revPBE", "RPBE", "BEEF-vdW"], "note": "Its formation energy is from α-Mn (space group I-43m, taken as ferrimagnetic, unlike the real metal) and orthorhombic S₈ (space group Fddd)."}, {"methods": ["PBEsol", "optB86b-vdW", "rev-vdW-DF2", "vdW-DF-cx"], "note": "Its relaxed structure has space group P4/nmm."}, {"methods": ["optB86b-vdW", "optB88-vdW", "PBE+D3", "rev-vdW-DF2", "revPBE+D3", "rVV10", "vdW-DF2", "OFR2", "revTPSS"], "note": "Its formation energy is from antiferromagnetic γ-Mn (space group I4/mmm, not its usual form) and orthorhombic S₈ (space group Fddd)."}, {"methods": ["PBE+D3", "revPBE+D3", "r²SCAN+D3", "HSE06+D3"], "note": "D3's coefficients change steeply with this crystal's size, which may have given it a false cell, energy, modulus or magnetic order."}, {"methods": ["LAK", "r²SCAN+D3", "r²SCAN+D4", "SCAN", "B3LYP", "HSE06", "HSEsol", "PBE0", "r²SCAN0", "r²SCANh"], "note": "Its formation energy is from antiferromagnetic δ-Mn (space group Im-3m, not its usual form) and orthorhombic S₈ (space group Fddd)."}]}}